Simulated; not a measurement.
{"capacitor": "A film of wurtzite Ga₀.₆₇Sc₀.₃₃N (0001), 8 cation planes thick, at the polar bulk's lattice, between N-ended WN(0001) electrodes", "model": "It's a periodic stack at 0 K, which starts as one domain with abrupt, coherent interfaces, though the search may move their outermost anions. One slab of the electrode joins the film's top to the next image's bottom, which shorts the capacitor. The cell's area is 28.4 Å², each plane has 3 of the film's cations, and the electrodes are strained onto it. The alloy is one ordered arrangement, with the same composition in every layer, and its rarer cations in zigzag chains of neighbours across the film, so its gap can differ from a random alloy's. Unless a change is named, the film starts stoichiometric, in whole bilayers. Polarisation is counted from the flat, layered form's, so it points to the metal-polar face.", "method": "Plane-wave PAW DFT in VASP 6.6.1 at 520 eV, with 5 irreducible k-points, Gaussian smearing of 0.15 eV and no spin. For each face the learned potential PET-MAD proposed structures, from a basin-hopping search of the registry and the outermost atoms' places, at one orientation of the electrode. Where it found several low ones, they were ranked by three DFT steps each, in a film of 6 cation planes whose middle was held as in the bulk. The whole stack's atoms and its third cell vector were then relaxed in r²SCAN+rVV10, with PET-MAD proposing the steps. Every other method is a single point on that structure. A barrier is the distance from the Fermi level to the film's band edge, extrapolated to its outermost cations along the straight line of the electrostatic potential at its middle's atoms, whose slope is the field. In a polar (001) fluorite that line is fitted with a tail from each face, which falls to 31% a plane, so its field is the one that the middle would have without the faces' distortions. r²SCAN+rVV10's edges are those of a crystal that repeats the film's middle, on a Γ-centred mesh and without spin–orbit coupling. Each other method's edges are those, moved by its difference from r²SCAN+rVV10 in the bulk. r²SCAN+rVV10, PBEsol, LDA and RPBE, whose gaps are too small, are each self-consistent in the whole stack. The values with HSE06's edges keep r²SCAN+rVV10's potential and Fermi level in the stack. The polarisation is the Berry phase of the crystal that repeats the middle, and the displacement field adds the electrons' response to the film's field, by PBEsol's optical permittivity. A layer's offset is null where it lacks a fifth or more of the bulk's anions. A contact is a pair within 1.2 times the sum of its covalent radii, and isn't a bond where anions lie between two metals.", "known_errors": "These ideal interfaces miss our marks against measured ones, which are rough, oxidised and full of defects. Our 52 barriers with HSE06's edges are a mean of 0.6 eV (28%) off, counting three that we couldn't calculate as wholly wrong, and their changes between electrodes 0.47 eV (94%), with 71% of signs right. In GaN the Fermi level always came out too near the valence band, by up to 1.2 eV. In our own tests, HSE06 in the whole stack differed from its edges alone by a mean of 0.15 eV, and by up to 0.7 (25%). An electrode twice as thick moved two stacks' barriers by up to 0.07 eV (3%), and Quantum ESPRESSO matched VASP's PBEsol barriers to a mean of 0.01 eV (under 1%). The barriers' changes on switching also miss our mark. Eight are a mean of 0.7 eV (130%) from measured ones, which is worse than guessing no change. SrRuO₃'s screening length on BaTiO₃ is 2.1 and 3.4 times two measured ones. An electrode twice as thick moved two stacks' changes by 0.05 eV (14 and 10%). Faces of nearly the same energy can have very different barriers, and the search can miss a lower one. Between HfO₂, Hf₀.₅Zr₀.₅O₂ and ZrO₂ on one electrode, beyond the usual shift between those films, 30% of the barriers differed by over 0.25 eV (14% of their mean), and the worst by 2.5 eV, which can reverse the change on switching. So such a difference may come from the face that was found, and not from the film or electrode.", "numerical_checks": "The relaxation took 10 DFT points, and left a largest force of 0.032 eV/Å. A single point with spin ended with no moment over 0.05 µB. A finer k-mesh moves PBEsol's barriers by up to 0.017 eV (0.6% of its gap), and the voltage across the film from -0.443 to -0.446 V (by 1%).", "doubts": ["Some of these results are doubtful; see the notes after them."], "the_film's_bulk": {"lattice": "stress-free", "atoms_in_its_cell": 12, "that_cell's_r²SCAN+rVV10_edges_A": [5.725, 5.725, 5.174], "angles_deg": [90.0, 90.0, 120.0], "gaps_eV": {"r²SCAN+rVV10": 3.49, "PBEsol": 3.05, "LDA": 3.09, "RPBE": 3.19, "HSE06": 4.32}, "the_polar_phase's_r²SCAN+rVV10_polarisation_across_the_film_uC_per_cm2": 114.9, "its_PBEsol_optical_permittivity": 6.32}, "the_electrodes": {"crystal": "NiAs-type WN", "face": "N-ended WN(0001)", "r²SCAN+rVV10_bulk_a_b_c_A": [2.826, 2.826, 5.783], "principal_strains_to_fit_the_film_percent": [1.3, 1.3], "atomic_planes": 7, "atoms_in_its_first_plane": {"N": 4}}, "on_switching": {"about": "The downward state is the upward one inverted. Each polarity has its own lowest interfaces, so these include any change in their bonding or registry, which a real electrode may not follow. The effective screening length is ε₀ times the barrier's change over the displacement field's, and is negative where that bonding outweighs the imperfect screening.", "either_electrode": {"electron_barrier_with_the_polarisation_pointing_away_less_towards_it_eV": {"r²SCAN+rVV10": 0.47, "PBEsol": 0.44, "LDA": 0.44, "RPBE": 0.46, "the_methods_agree_in_sign": "yes", "PBEsol_on_a_finer_k-mesh": 0.45}, "r²SCAN+rVV10_effective_screening_length_A": 0.019}}, "polarised_upwards": {"outcome": "It stays polar, with 98% of the bulk's polarisation across its middle.", "between_the_outermost_cation_planes_A": 18.1, "barriers_at_the_bottom_and_top_eV": {"HSE06's edges on r²SCAN+rVV10's line-up": {"for_electrons": [3.3, 2.83], "for_holes": [0.98, 1.45]}, "r²SCAN+rVV10": {"for_electrons": [2.97, 2.5], "for_holes": [0.47, 0.95]}, "PBEsol": {"for_electrons": [2.55, 2.11], "for_holes": [0.45, 0.9]}, "LDA": {"for_electrons": [2.6, 2.16], "for_holes": [0.45, 0.89]}, "RPBE": {"for_electrons": [2.69, 2.24], "for_holes": [0.45, 0.91]}, "PBEsol_on_a_finer_k-mesh": {"for_electrons": [2.57, 2.13], "for_holes": [0.44, 0.88]}}, "upward_field_in_the_film_MV_per_cm": {"r²SCAN+rVV10": -2.6, "PBEsol": -2.4, "LDA": -2.4, "RPBE": -2.5}, "r²SCAN+rVV10_in_the_middle": {"upward_polarisation_of_its_structure_at_no_field_uC_per_cm2": 112.4, "upward_displacement_field_uC_per_cm2": 110.9, "strain_across_the_film_percent": -0.1}, "r²SCAN+rVV10_cation_planes_from_the_bottom": {"height_A": [0.0, 2.55, 5.15, 7.75, 10.33, 12.89, 15.46, 18.1], "cations'_offset_above_their_layer's_anions_A": [0.49, 0.56, 0.57, 0.57, 0.57, 0.55, 0.56, 0.61], "that_offset_in_the_bulk_A": [0.58, 0.58, 0.58, 0.58, 0.58, 0.58, 0.58, 0.58], "states_at_the_Fermi_level_per_eV_and_cation": [0.017, 0.01, 0.0027, 0.0011, 0.00081, 0.0012, 0.0049, 0.0062], "cations'_mean_Bader_charge_e": [1.72, 1.71, 1.7, 1.7, 1.69, 1.7, 1.7, 1.73]}, "r²SCAN+rVV10_interfaces": {"bottom": {"outermost_cations_to_the_electrode's_first_plane_A": 2.24, "that_plane's_buckling_A": 0.18, "outermost_non-metals'_heights_beyond_those_cations_A": {"N": [-0.1, 0.78, 0.8]}, "contacts_from_the_film_to_the_electrode": [{"pair": "N–N", "per_nm2": 7.0, "shortest_and_mean_A": [1.42, 1.42]}, {"pair": "Sc–N", "per_nm2": 3.5, "shortest_and_mean_A": [2.16, 2.16]}, {"pair": "Sc–W", "per_nm2": 10.6, "shortest_and_mean_A": [3.61, 3.72]}], "Bader_charge_of_the_electrode's_nearer_half_e_per_nm2": -1.71, "outermost_non-metals'_mean_Bader_charges_e": {"N": -1.21}, "search": "PET-MAD relaxed 192 structures, and DFT tried 2. In J/m² over the chosen one they had 0.00, 0.30 in r²SCAN+rVV10, roughly, and 0.00, 0.23 on PET-MAD."}, "top": {"outermost_cations_to_the_electrode's_first_plane_A": 2.01, "that_plane's_buckling_A": 0.06, "outermost_non-metals'_heights_beyond_those_cations_A": {"N": [-0.62, -0.61, -0.61]}, "contacts_from_the_film_to_the_electrode": [{"pair": "Ga–N", "per_nm2": 3.5, "shortest_and_mean_A": [2.0, 2.0]}, {"pair": "Sc–N", "per_nm2": 10.6, "shortest_and_mean_A": [2.35, 2.36]}, {"pair": "Sc–W", "per_nm2": 3.5, "shortest_and_mean_A": [3.0, 3.0]}], "Bader_charge_of_the_electrode's_nearer_half_e_per_nm2": -4.98, "outermost_non-metals'_mean_Bader_charges_e": {"N": -1.63}, "search": "PET-MAD relaxed 192 structures, and DFT tried 3. In J/m² over the chosen one they had 0.01, 0.03, 0.00 in r²SCAN+rVV10, roughly, and -0.04, -0.00, 0.00 on PET-MAD."}}, "r²SCAN+rVV10_structure": {"formula": "N40Sc8Ga16W12", "cell_A": [[5.725, 0.0, 0.0], [-2.862, 4.958, 0.0], [1.609, 1.766, 30.535]], "atoms_x_y_z_A": "N 0.28 4.92 -4.99; N -1.15 2.44 -4.87; N -2.55 4.93 -4.85; N 1.73 2.43 -4.81; W 4.57 0.77 -3.53; W 0.28 3.30 -3.47; W 1.73 0.79 -3.46; W 3.16 3.29 -3.46; N 0.30 4.94 -2.32; N -2.57 4.95 -2.30; N -1.15 2.33 -2.18; N 1.70 2.61 -2.15; N -1.10 2.00 -0.80; N 1.74 2.99 -0.78; Sc 5.67 0.03 -0.17; Ga -0.01 3.34 0.09; Ga 2.86 1.67 0.09; N 1.93 0.03 0.10; N 0.11 3.15 1.99; N 2.97 1.86 1.99; N 5.52 0.02 2.00; Sc 1.91 0.03 2.35; Ga -0.96 1.69 2.65; Ga 1.91 3.32 2.65; N -1.01 1.76 4.58; N 1.99 0.02 4.58; N 1.85 3.23 4.58; Sc 5.71 0.02 5.14; Ga 0.00 3.32 5.16; Ga 2.86 1.68 5.16; N 0.07 3.24 7.12; N 2.93 1.76 7.12; N 5.66 0.02 7.27; Ga -0.95 1.71 7.74; Ga 1.91 3.29 7.74; Sc 1.97 0.02 7.76; N 4.70 1.77 9.69; N 1.84 3.22 9.70; N 1.99 0.02 9.90; Sc 5.65 0.02 10.30; Ga 0.01 3.27 10.34; Ga 2.88 1.72 10.35; N 0.09 3.20 12.29; N 2.96 1.80 12.29; N 5.63 0.03 12.44; Sc 1.98 0.02 12.78; Ga 1.90 3.29 12.94; Ga -0.96 1.71 12.96; N 2.04 0.02 14.88; N 1.84 3.21 14.88; N -1.02 1.79 14.93; Sc 0.00 0.00 15.36; Ga 0.01 3.35 15.51; Ga 2.83 1.68 15.51; N 5.65 0.01 17.47; N 2.87 1.74 17.48; N 0.03 3.29 17.49; Ga -0.96 1.67 17.83; Ga 1.90 3.34 18.06; Sc 1.89 0.03 18.40; N 1.91 3.35 20.06; N 0.52 0.87 20.11; N 3.32 0.85 20.12; N -0.97 3.39 20.12; W 0.47 2.54 21.30; W 4.77 0.06 21.30; W 3.34 2.52 21.31; W 1.91 0.05 21.39; N 1.91 3.36 22.65; N 0.46 0.90 22.73; N 3.36 0.88 22.77; N -0.96 3.35 22.78; W 0.57 2.56 24.17; W 1.96 4.93 24.18; W 3.23 2.57 24.19; W 1.84 0.12 24.22"}}, "notes_on_the_results": {"doubts": ["In this stack, the bottom electrode's plane 1, counted from the film, slid over the next by 1.6 Å, out of its crystal's stacking.", "In this stack, the top electrode's plane 1, counted from the film, slid over the next by 1.6 Å, out of its crystal's stacking."]}, "run_times": ["r²SCAN+rVV10 relaxation of the film's bulk crystal in VASP (12 atoms): 2,626 s on 32 vCPUs (AMD EPYC).", "r²SCAN+rVV10, PBEsol, LDA, RPBE, TASK band edges of the film's bulk crystal in VASP (12 atoms): 239 s on 32 vCPUs (AMD EPYC).", "HSE06 band edges of the film's bulk crystal in VASP (12 atoms): 3,749 s on 32 vCPUs (AMD EPYC).", "r²SCAN+rVV10 Berry phases and PBEsol optical permittivity of the film's bulk crystal in VASP (12 atoms): 886 s on 32 vCPUs (AMD EPYC).", "r²SCAN+rVV10 relaxation of an electrode's bulk crystal in VASP (4 atoms): 289 s on 16 vCPUs (Intel Xeon).", "search for an interface's structure with the learned potential PET-MAD, 2 runs (52 atoms): 345 to 363 s each on 32 vCPUs (AMD EPYC).", "first relaxation of a capacitor with the learned potential PET-MAD, 5 runs (64 to 76 atoms): 13 to 24 s each on 8 vCPUs (AMD EPYC).", "r²SCAN+rVV10 relaxation of a capacitor in VASP, with steps from PET-MAD, 5 runs (64 to 76 atoms): 1,159 to 2,999 s each on 32 vCPUs (AMD EPYC).", "r²SCAN+rVV10 single point of a capacitor in VASP, with Bader charges by critic2 (76 atoms): 556 s on 32 vCPUs (AMD EPYC).", "PBEsol, LDA, RPBE single points of a capacitor in VASP (76 atoms): 520 s on 32 vCPUs (AMD EPYC).", "PBEsol single point of a capacitor in VASP (76 atoms): 922 s on 32 vCPUs (AMD EPYC).", "r²SCAN+rVV10 single point of a capacitor with spin in VASP (76 atoms): 1,269 s on 32 vCPUs (Intel Xeon).", "r²SCAN+rVV10 band edges and Berry phase of a crystal that repeats the film's middle in VASP (12 atoms): 90 s on 32 vCPUs (AMD EPYC)."]}